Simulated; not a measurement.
{"material": "amorphous C₈₉H₁₁ at 2.505 g/cm³", "nominal_atomic_percent": {"C": 89.0, "H": 11.0}, "how_its_cells_were_made": "Learned potentials (NEPs) cooled 6 melts of about 109 atoms (starting temperature 4000 K) at 35 to 140 K/ps, at the stated density. Of several coolings of each, the amorphous one of lowest energy was annealed by the learned potential PET-MAD. The amorphous ones were 3 from NEP89. VASP, in r²SCAN+rVV10 without spin, then relaxed each glass's atoms at 0 K. Springs hindered gas molecules from forming while it was hot. The density is an input. So fast a quench leaves far more dangling bonds than a real film has, and the composition may really crystallise or unmix.", "cells": 3, "density": {"method": "It's an input.", "g_per_cm3": 2.5}, "pressure": {"method": "The static pressure at that density, in r²SCAN+rVV10 by our DFT code.", "known_error": "It was within 1.5 GPa of VASP's in 19 films. It depends on the quench, and isn't a prediction of a deposited film's stress.", "gpa": 5.1}, "thermal_conductivity": {"method": "Calculated by the harmonic theory of Allen and Feldman, in r²SCAN+rVV10 without spin, by our plane-wave PAW DFT code. That relaxed each cell's atoms again at its volume, to 0.003 eV/Å, and found its force constants by perturbation theory, at 500 eV and the k-point (¼, ¼, ¼). They were interpolated to 4×4×4 wavevectors. The long-ranged forces of the Born charges are left out in every cell, where the filled and empty levels at that k-point, which may be a defect's, lie within 0.5 eV, and the levels there are smeared by 0.05 eV. A mode's diffusivity sums its couplings to the others by the heat flux, and we gave that sum's delta function a Gaussian's standard deviation of 2.7 to 2.8 meV, which is four spacings of the lower half of the modes. The modes have Bose–Einstein statistics, and the structure is frozen at every temperature. Anharmonicity, the long free paths of sound waves, any electrons' heat and a film's interfaces are left out.", "known_error": "It failed its check, and can read far too low. For 17 films of silicon nitride, silicon and carbon at room temperature, it gave a median 0.7 of the measured value, and 0.4 to 1.0 for eight in ten. It told them apart no better than one constant does. Hydrogenated silicon came out at a third of the measured value, and a bulk diamond-like carbon at under a tenth. Three carbon films read 0.8 to 1.5 at room temperature, and 0.4 to 0.9 at 100 K.", "numerical_tests": "In tests on ten networks' cells, more k-points moved the value at 300 K by 1% or less, and the Born charges' forces by up to 3%. Twice the atoms raised silicon's by 11%. VASP's force constants, with our own sum, agreed within about 1% in one cell.", "cautions": ["Some of these results are doubtful; see the notes after them."], "at_300_k_w_per_m_k": 1.88, "its_standard_error_over_the_cells": 0.06, "by_cell_at_300_k_w_per_m_k": {"1": 1.78, "2": 1.88, "3": 1.98}, "thermal_diffusivity_at_300_k_mm2_per_s": 0.995, "by_temperature_w_per_m_k": {"100 K": 0.453, "150 K": 0.841, "200 K": 1.23, "250 K": 1.58, "300 K": 1.88, "400 K": 2.34, "500 K": 2.64, "600 K": 2.85}, "notes_on_the_results": {"cautions": ["In every cell, halving or doubling the Gaussian changes the value at 100 K by 24 to 31%."]}}, "minimum_thermal_conductivity": {"method": "Cahill and Pohl's formula, for comparison, with the speeds of sound from Voigt's averages of VASP's r²SCAN+rVV10 elastic constants. For those a learned potential proposed how the ions follow a strain.", "known_error": "For 17 films, the value at 300 K was a median 0.75 of the measured one, and 0.55 to 1.5 for eight in ten. It told them apart no better than one constant does.", "longitudinal_and_transverse_speeds_km_per_s": [13.2, 7.83], "at_300_k_w_per_m_k": 1.9, "at_high_temperature_w_per_m_k": 4.3}, "thermodynamics": {"method": "Our harmonic sums over the same r²SCAN+rVV10 modes of our DFT code, at constant volume.", "known_error": "They weren't checked against measurements. They leave out anharmonicity, expansion, the glass transition and the configurational entropy.", "heat_capacity_j_per_g_k": {"100 K": 0.105, "150 K": 0.243, "200 K": 0.409, "250 K": 0.583, "300 K": 0.755, "400 K": 1.07, "500 K": 1.31, "600 K": 1.51}, "vibrational_entropy_at_300_k_j_per_k_and_mole_of_atoms": 4.67, "zero_point_energy_mev_per_atom": 184.0}, "vibrations": {"method": "Our sums over the same harmonic r²SCAN+rVV10 modes and Allen–Feldman diffusivities of our DFT code, with the cells pooled. A participation ratio is 1 where all atoms share a mode's energy equally.", "known_error": "They weren't checked against measurements. In four cells of various glasses, VASP's wavenumbers agreed within about 5 cm⁻¹ (root mean square). So small a cell describes the lowest band poorly, and overstates a localised mode's participation ratio.", "columns": ["per cent of the modes", "their mean diffusivity in mm²/s", "per cent of the conductivity at 300 K", "their mean participation ratio at Γ"], "by_wavenumber_per_cm": {"0 to 200": [2.0, 2.688, 15.8, 0.47], "200 to 400": [9.7, 1.247, 31.1, 0.41], "400 to 600": [13.8, 0.976, 26.1, 0.48], "600 to 800": [16.8, 0.779, 17.2, 0.48], "800 to 1000": [13.3, 0.657, 7.1, 0.37], "1000 to 1200": [12.8, 0.349, 2.1, 0.32], "1200 to 1400": [14.8, 0.153, 0.6, 0.25], "1400 to 1600": [10.6, 0.067, 0.1, 0.13], "1600 to 1800": [2.6, 0.016, 0.0, 0.04], "2800 to 3000": [0.2, 0.0, 0.0, 0.01], "3000 to 3200": [2.3, 0.002, 0.0, 0.01], "3200 to 3400": [1.1, 0.0, 0.0, 0.01]}}, "notes_on_the_results": {"remarks": ["3 of the 6 melts ended with crystallites or stacked layers, and are left out."]}, "run_times": ["r²SCAN+rVV10 relaxation, perturbation theory and Allen–Feldman sums in our DFT code, 3 runs (109 atoms): 222 to 393 s each on 16 vCPUs (AMD EPYC)."]}